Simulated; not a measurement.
{"formula": "Ti3V2Sb(PO4)6", "space_group": "R3", "property": "Mössbauer parameters", "of": {"nucleus": "121Sb"}, "method": {"name": "r²SCAN", "program": "dft", "known_error": "In our tests its isomer shifts missed 16 measured ones by 0.5 mm/s on average, and its quadrupole couplings missed 83 measured ones of various elements, three of them Sb's, by 10% in the median."}, "notes": ["The parameters are for atoms at rest. Velocities are for the γ ray of 37.13 keV. They are calculated without the U, on the structure and in the magnetic order that r²SCAN+U gave. The coupling is eQVzz, for the ground level's tabulated quadrupole moment Q of −543 mb (Stone, IAEA, INDC(NDS)-0833, 2021).", "The hyperfine field rests on the calculated magnetic order, leaves out its orbital and dipolar parts, and isn't given as a value. At Sb in Pd₂MnSb it was 15% too large (Phys. Rev. C 13, OSTI 7362589).", "The isomer shift is against InSb, from the density at the nucleus by a straight line that is fitted to the measured shifts of 16 sites. In our tests that line put InSb itself at +0.47 mm/s, and not at zero. How well it ranks similar crystals hasn't been tested.", "Spin–orbit coupling is left out, which can move the gradients at and beside Sb. In our tests it moved some heavy elements' by next to nothing, and Bi's in Bi₂Se₃ by over half.", "The gradients are those of the magnetic state, whose order, uneven filling of the orbitals or slight distortion can give a site a gradient or an asymmetry that the structure's symmetry forbids.", "The remaining notes are on the crystal's structure and ground state.", "In our tests on oxides, the gap in r²SCAN with a U missed measured ones by 0.5 eV on average, and was about as often too wide as too narrow.", "r²SCAN+U can choose the wrong magnetic order, or give one to a crystal that really has none."], "caution": "The crystal's structure or ground state is in some doubt; see the notes after the results.", "values": {"sites": {"Sb": {"isomer_shift_mm_per_s": -10.14, "quadrupole_coupling_mm_per_s": 1.14, "Vzz_1e21_V_per_m2": -2.59, "asymmetry": 0, "Vzz_axis": "along c", "contact_hyperfine_field_T": null}}}, "structure": {"cell": {"a": 8.738, "c": 20.295}, "sites": [["Ti", "3a", 0, 0, 0], ["Ti", "3a", 0, 0, 0.2085], ["Ti", "3a", 0, 0, 0.5115], ["V", "3a", 0, 0, 0.3593], ["V", "3a", 0, 0, 0.8574], ["Sb", "3a", 0, 0, 0.7046], ["P", "9b", -0.0047, 0.3102, 0.6127], ["P", "9b", 0.006, 0.7035, 0.1061], ["O", "9b", -0.0052, 0.1628, 0.2759], ["O", "9b", 0.0175, 0.83, 0.7823], ["O", "9b", 0.0137, 0.818, 0.1648], ["O", "9b", 0.0852, 0.4104, 0.3487], ["O", "9b", 0.1596, 0.4738, 0.227], ["O", "9b", 0.1186, 0.6558, 0.7092], ["O", "9b", 0.1647, 0.484, 0.5967], ["O", "9b", 0.1684, 0.6762, 0.1076]], "relaxed_in": "r²SCAN+U (U = 1.4 eV on Ti and 1 eV on V)", "starting_structure": "a calculated one from the Materials Project"}, "ground_state": {"method": "r²SCAN+U", "program": "dft", "energy_above_hull_meV_per_atom": 68, "magnetic_order": "ferrimagnetic", "kind_of_order_is_decided_in_this_method": false}, "notes_on_the_results": {"notes": ["At Sb the calculation gives a contact hyperfine field of +1.8 T, counted as positive along the crystal's net spin moment.", "By Löwdin's projections, Sb's valence shell holds 1.86 s and 1.57 p electrons, of which the p orbital along the axis of Vzz holds 0.56 electrons, and the two across it 0.51 each on average. These counts move charge from anions to cations, so they compare only between sites with like neighbours, and to about 0.03 electron. In our tests an imbalance of under 0.2 electron followed the gradient poorly. In a few test crystals an s electron was worth about −19 mm/s of shift, and a p electron +1.", "The remaining notes are on the crystal's structure and ground state.", "The crystal's relaxation moved far from the starting structure.", "The magnetic order is undecided, since the lowest states are too close to rank with confidence.", "The electrons with a U may settle in several states, and this is the lowest that a search found in this cell."]}, "run_times": {"this_property": ["r²SCAN single point, 3 runs (36 atoms, spin-polarised): from 28 s (3×3×3 k-mesh) to 72 s (98 k-points) on 16 vCPUs (AMD EPYC), summing to 2.8 min.", "r²SCAN single point with electric field gradients (36 atoms, 98 k-points, spin-polarised): 55 s on 16 vCPUs (AMD EPYC).", "Together these used 59 vCPU-minutes."]}}